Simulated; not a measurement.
{"formula": "C11H18N2O2", "space_group": "P-1", "property": "electric field gradients and quadrupole couplings", "method": {"name": "r²SCAN+rVV10", "program": "dft", "known_error": "In our tests on 74 crystals, 83 quadrupole couplings of various elements lay typically 10% from the measured ones, and within 25% four times in five, though small ones can be far off."}, "notes": ["The gradients are for atoms at rest. Vzz is the tensor's principal value of largest size. A coupling is the size of eQVzz/h, for the isotope's tabulated quadrupole moment Q (Stone, IAEA, INDC(NDS)-0833, 2021). A site's number counts its element's sites in the structure's order.", "Our tests had no ²H, and no ¹⁴N in a molecule. Where water or a CH₃, NH₃ or NH₄ group turns, a measured coupling is an average, and can be far smaller.", "The remaining notes are on the crystal's structure and ground state.", "In a crystal of molecules, the gap in r²SCAN+rVV10 was typically 35 to 45% narrower than by G₀W₀ in our tests."], "caution": "Some of these results are doubtful; see the notes after them.", "values": {"sites": {"C1": {"Vzz_1e21_V_per_m2": -1.19, "asymmetry": 0.69}, "C2": {"Vzz_1e21_V_per_m2": -0.86, "asymmetry": 1.0}, "C3": {"Vzz_1e21_V_per_m2": 0.4, "asymmetry": 0.86}, "C4": {"Vzz_1e21_V_per_m2": 1.24, "asymmetry": 0.74}, "C5": {"Vzz_1e21_V_per_m2": -0.74, "asymmetry": 0.29}, "C6": {"Vzz_1e21_V_per_m2": -0.53, "asymmetry": 0.95}, "C7": {"Vzz_1e21_V_per_m2": 3.66, "asymmetry": 0.36}, "C8": {"Vzz_1e21_V_per_m2": 3.58, "asymmetry": 0.37}, "C9": {"Vzz_1e21_V_per_m2": -2.81, "asymmetry": 0.93}, "C10": {"Vzz_1e21_V_per_m2": 0.4, "asymmetry": 0.52}, "C11": {"Vzz_1e21_V_per_m2": 0.95, "asymmetry": 0.09}, "H1": {"Vzz_1e21_V_per_m2": 2.77, "asymmetry": 0.03, "isotope": "2H", "quadrupole_coupling_size_MHz": 0.191, "highest_NQR_line_MHz": 0.145}, "H2": {"Vzz_1e21_V_per_m2": 2.71, "asymmetry": 0.02, "isotope": "2H", "quadrupole_coupling_size_MHz": 0.187, "highest_NQR_line_MHz": 0.141}, "H3": {"Vzz_1e21_V_per_m2": 2.74, "asymmetry": 0.03, "isotope": "2H", "quadrupole_coupling_size_MHz": 0.189, "highest_NQR_line_MHz": 0.143}, "H4": {"Vzz_1e21_V_per_m2": 2.69, "asymmetry": 0.02, "isotope": "2H", "quadrupole_coupling_size_MHz": 0.186, "highest_NQR_line_MHz": 0.14}, "H5": {"Vzz_1e21_V_per_m2": 2.81, "asymmetry": 0.01, "isotope": "2H", "quadrupole_coupling_size_MHz": 0.194, "highest_NQR_line_MHz": 0.146}, "H6": {"Vzz_1e21_V_per_m2": 2.68, "asymmetry": 0.03, "isotope": "2H", "quadrupole_coupling_size_MHz": 0.185, "highest_NQR_line_MHz": 0.14}, "H7": {"Vzz_1e21_V_per_m2": 2.83, "asymmetry": 0.03, "isotope": "2H", "quadrupole_coupling_size_MHz": 0.195, "highest_NQR_line_MHz": 0.148}, "H8": {"Vzz_1e21_V_per_m2": 2.75, "asymmetry": 0.05, "isotope": "2H", "quadrupole_coupling_size_MHz": 0.19, "highest_NQR_line_MHz": 0.145}, "H9": {"Vzz_1e21_V_per_m2": 2.74, "asymmetry": 0.02, "isotope": "2H", "quadrupole_coupling_size_MHz": 0.189, "highest_NQR_line_MHz": 0.143}, "H10": {"Vzz_1e21_V_per_m2": 2.75, "asymmetry": 0.02, "isotope": "2H", "quadrupole_coupling_size_MHz": 0.19, "highest_NQR_line_MHz": 0.144}, "H11": {"Vzz_1e21_V_per_m2": 2.81, "asymmetry": 0.04, "isotope": "2H", "quadrupole_coupling_size_MHz": 0.194, "highest_NQR_line_MHz": 0.148}, "H12": {"Vzz_1e21_V_per_m2": 2.8, "asymmetry": 0.04, "isotope": "2H", "quadrupole_coupling_size_MHz": 0.194, "highest_NQR_line_MHz": 0.147}, "H13": {"Vzz_1e21_V_per_m2": 2.74, "asymmetry": 0.03, "isotope": "2H", "quadrupole_coupling_size_MHz": 0.19, "highest_NQR_line_MHz": 0.143}, "H14": {"Vzz_1e21_V_per_m2": 2.66, "asymmetry": 0.23, "isotope": "2H", "quadrupole_coupling_size_MHz": 0.184, "highest_NQR_line_MHz": 0.148}, "H15": {"Vzz_1e21_V_per_m2": 2.79, "asymmetry": 0.03, "isotope": "2H", "quadrupole_coupling_size_MHz": 0.193, "highest_NQR_line_MHz": 0.146}, "H16": {"Vzz_1e21_V_per_m2": 2.66, "asymmetry": 0.23, "isotope": "2H", "quadrupole_coupling_size_MHz": 0.184, "highest_NQR_line_MHz": 0.148}, "H17": {"Vzz_1e21_V_per_m2": 2.78, "asymmetry": 0.04, "isotope": "2H", "quadrupole_coupling_size_MHz": 0.192, "highest_NQR_line_MHz": 0.146}, "H18": {"Vzz_1e21_V_per_m2": 2.82, "asymmetry": 0.03, "isotope": "2H", "quadrupole_coupling_size_MHz": 0.195, "highest_NQR_line_MHz": 0.148}, "O1": {"Vzz_1e21_V_per_m2": -13.7, "asymmetry": 0.42, "isotope": "17O", "quadrupole_coupling_size_MHz": 8.49, "highest_NQR_line_MHz": 2.47}, "O2": {"Vzz_1e21_V_per_m2": -13.4, "asymmetry": 0.43, "isotope": "17O", "quadrupole_coupling_size_MHz": 8.29, "highest_NQR_line_MHz": 2.4}, "N1": {"Vzz_1e21_V_per_m2": -7.17, "asymmetry": 0.3, "Vzz_axis": "at 83° to the line to its nearest atom, an H", "isotope": "14N", "quadrupole_coupling_size_MHz": 3.54, "highest_NQR_line_MHz": 2.93}, "N2": {"Vzz_1e21_V_per_m2": -7.26, "asymmetry": 0.28, "Vzz_axis": "at 87° to the line to its nearest atom, an H", "isotope": "14N", "quadrupole_coupling_size_MHz": 3.59, "highest_NQR_line_MHz": 2.94}}}, "structure": {"cell": {"a": 5.896, "b": 9.643, "c": 9.791, "alpha": 109.31, "beta": 90.18, "gamma": 96.03}, "sites": [["C", "2i", 0.0016, 0.1306, 0.2839], ["C", "2i", 0.0283, 0.7008, 0.1577], ["C", "2i", 0.0427, 0.4751, 0.7005], ["C", "2i", 0.0925, 0.0343, 0.7691], ["C", "2i", 0.1061, 0.8657, 0.2088], ["C", "2i", 0.1327, 0.3498, 0.7395], ["C", "2i", 0.25, 0.9169, 0.3507], ["C", "2i", 0.264, 0.9097, 0.1018], ["C", "2i", 0.2629, 0.1393, 0.294], ["C", "2i", 0.3742, 0.3967, 0.8065], ["C", "2i", 0.3869, 0.2935, 0.3424], ["H", "2i", 0.0319, 0.5704, 0.7983], ["H", "2i", 0.0475, 0.815, 0.7914], ["H", "2i", 0.0555, 0.3289, 0.9496], ["H", "2i", 0.0593, 0.8117, 0.6093], ["H", "2i", 0.1261, 0.5606, 0.3532], ["H", "2i", 0.1387, 0.2566, 0.6388], ["H", "2i", 0.1559, 0.5125, 0.6283], ["H", "2i", 0.1803, 0.6426, 0.142], ["H", "2i", 0.1884, 0.0651, 0.8725], ["H", "2i", 0.2076, 0.0596, 0.6913], ["H", "2i", 0.3286, 0.3581, 0.4476], ["H", "2i", 0.3539, 0.3478, 0.2641], ["H", "2i", 0.3786, 0.4999, 0.8981], ["H", "2i", 0.4513, 0.1067, 0.4699], ["H", "2i", 0.4339, 0.3129, 0.8462], ["H", "2i", 0.4594, 0.1017, 0.0996], ["H", "2i", 0.4294, 0.7106, 0.6488], ["H", "2i", 0.4949, 0.4142, 0.7279], ["O", "2i", 0.3028, 0.8327, 0.4141], ["O", "2i", 0.3183, 0.8211, 0.9865], ["N", "2i", 0.3175, 0.0628, 0.3945], ["N", "2i", 0.3352, 0.0549, 0.1501]], "relaxed_in": "r²SCAN+rVV10", "starting_structure": "a measured one from the Crystallography Open Database"}, "ground_state": {"method": "r²SCAN+rVV10", "program": "dft", "energy_above_hull_meV_per_atom": 93, "magnetic_order": "none"}, "notes_on_the_results": {"notes": ["By Löwdin's projections, N1's p orbital along the axis of Vzz holds 1.61 electrons, and the two across it 1.24 each on average; N2's p orbital along the axis of Vzz holds 1.61 electrons, and the two across it 1.24 each on average. These counts move charge from anions to cations, so they compare only between sites with like neighbours, and to about 0.03 electron. In our tests such counts followed large changes of a gradient, but not always those of about 10%.", "Where the asymmetry is near 1, Vzz's sign and axis say little.", "The remaining notes are on the crystal's structure and ground state.", "Its volume ends 5% smaller than in the measured structure from which it began. The calculation leaves out thermal and zero-point expansion."]}, "run_times": {"this_property": ["r²SCAN+rVV10 single point with electric field gradients (66 atoms, 84 k-points): 17 s on 16 vCPUs (AMD EPYC).", "r²SCAN+rVV10 single point (66 atoms, 84 k-points): 56 s on 16 vCPUs (Intel Xeon).", "Together these used 19 vCPU-minutes."]}}